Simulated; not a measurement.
{"title": "The binding of Cl–F pairs in Ru", "host": {"structure": "hexagonal close-packed", "space_group": "P6_3/mmc (194)", "sites_in_the_supercell": 96, "its_shortest_side_Å": 10.8}, "method": "Plane-wave PAW DFT in VASP 6.6.1, at 0 K and with no zero-point energy, in one periodic supercell of the ideal crystal. The learned potential PET-MAD proposed starts, and r²SCAN relaxed them. PBEsol and RPBE are single points on those structures, scaled to each one's own volume, and might themselves prefer others. All three share r²SCAN's corrections for a denser k-mesh and for elastic images. Relaxations were at a fixed lattice, at 420 eV on a 3×3×2 shifted mesh. The pairs' began shaken, and any symmetry that they nearly ended with was then made exact. The guests' values are from final single points at 500 eV, on a 4×4×4 shifted mesh, with Gaussian smearing of 0.2 eV extrapolated to none. The denser mesh is 6×6×6 shifted, with r²SCAN's density held, so VASP warns of its stress and forces, which aren't used. The ratios of the host's axes are r²SCAN's in our DFT code, another code. The potential relaxed 38 placings of the pair, and r²SCAN 6 of those: the nearest few, and the potential's lowest. So a lower form, or a bound one further apart, can have been missed. Of the forms that the potential's lowest led to, 1 lay over 0.12 eV above r²SCAN's lowest at the relaxations' settings, and went no further. Sites are compared without the correction for images, with a replaced atom going to the bulk. No run with a guest had spin.", "definitions": "A binding energy is the total energy of the two lone guests' cells, less that of the pair's cell and the perfect one, so it's positive where they attract. It's corrected for each cell's elastic energy with its periodic images, by point dipoles in an anisotropic continuum, from r²SCAN's stresses and stiffness in all three methods. Each guest is on the site that r²SCAN found lowest for it alone, of those listed as tried, and may shift in a pair. Only the lowest place of each sort is given, and another, such as a second kind of void, can lie within 0.03 eV. The host lacks only the atoms that the guests replace. No further vacancy, antisite or third guest takes part, and nothing precipitates, though any of those may lie far lower. Spins are collinear, with no spin–orbit coupling. A relaxation volume is that by which the free crystal would swell, and a moment is that in the atom's own sphere. A guest's neighbours are the host's atoms up to 0.35 Å beyond its nearest. A lone guest's offset of under 0.1 Å from its site may only be left from a shaken start.", "lab_check": "Pairs of two substitutional guests narrowly missed one of our marks against measurements. For five first-neighbour pairs of In in Cu and Ag, measured by perturbed angular correlation (tabulated by Baumvol et al., Phys. Rev. B 22, 5115), r²SCAN's mean error is 0.032 eV, or 29% of their mean binding, where the mark was 30%. But its mean error in their differences is 78% of the mean difference, where the mark was 70%. The sign is right in those five, and in five of six others of In in Ag (measured by Sternik and Królas). The sixth, In–Mn, attracts in the lab, while r²SCAN finds next to no binding. No other host, and no non-metal guest, was checked.", "known_errors": "The cell's size is probably the largest error. Going from 108 to 256 atoms moved r²SCAN's binding energy of the closest pair by 0.004 eV (2%) for Al–Al in Cu and 0.005 (10%) for Cu–Cu in Al, but by 0.08 (48%) for Ti–O in Al, whose greatest fell by 0.06 (60%). So one of under about 0.1 eV may be the cell's, even where the methods agree. Relaxing at the coarser settings can leave 0.02 eV, which is 20% of a weak binding of 0.1 eV. In five cases, denser meshes moved r²SCAN's by up to 0.024 eV (at most 14% of a case's largest), and the other two methods', with the shared correction, by up to 0.04 (at most 42%). In two, a higher cutoff with harder datasets moved them by up to 0.008 eV (5%). Those tests moved a lone guest's relaxation volume by up to 1.3 Å³ (20%). A harder search with the same potential, from another seed, found no lower pair in 6 of 6 cases. All these tests were in Al or Cu, but for one of the self-consistent mesh in Mo. Halving the smearing moves a binding energy by 0.005 eV on average (5% of a weak one), and by up to 0.025. No second code has repeated these values.", "host's_volume_per_atom_Å³": {"r²SCAN": 13.56, "PBEsol": 13.33, "RPBE": 13.97}, "lone_guests_in_r²SCAN": {"Cl": {"site": "off-centre in a vacancy of Ru", "other_sites_tried_eV_above_it": {"between the sites": 3.17}, "neighbours_Å": "3 Ru at 2.30", "off_its_site_Å": 0.55, "Bader_charge": -0.47, "relaxation_volume_Å³": 4.3, "principal_elastic_dipoles_eV": [8.0, 8.0, 11.4]}, "F": {"site": "off-centre in a vacancy of Ru", "other_sites_tried_eV_above_it": {"between the sites": 1.45}, "neighbours_Å": "3 Ru at 2.15", "off_its_site_Å": 0.73, "Bader_charge": -0.68, "relaxation_volume_Å³": 0.2, "principal_elastic_dipoles_eV": [-1.3, 1.2, 1.2]}}, "pairs": [{"distance_Å": 2.42, "binding_energy_eV": {"r²SCAN": 1.457, "PBEsol": 1.389, "RPBE": 1.344}, "of_which_the_corrections_eV": {"for_images": 0.0, "to_the_densest_mesh": -0.025}, "r²SCAN": {"their_sites'_distance_Å": 2.65, "shared_neighbours": 0, "change_in_relaxation_volume_Å³": -0.2, "host's_largest_move_Å": 0.1, "Cl": {"neighbours_Å": "2 Ru at 2.33, 2 Ru at 2.37", "off_its_site_Å": 0.63, "Bader_charge": -0.45}, "F": {"neighbours_Å": "2 Ru at 2.07", "off_its_site_Å": 0.82, "Bader_charge": -0.67}}}, {"distance_Å": 2.56, "binding_energy_eV": {"r²SCAN": 1.488, "PBEsol": 1.333, "RPBE": 1.282}, "of_which_the_corrections_eV": {"for_images": -0.002, "to_the_densest_mesh": -0.025}, "r²SCAN": {"their_sites'_distance_Å": 2.65, "shared_neighbours": 0, "change_in_relaxation_volume_Å³": -0.7, "host's_largest_move_Å": 0.09, "Cl": {"neighbours_Å": "2 Ru at 2.40, 2 Ru at 2.45", "off_its_site_Å": 0.84, "Bader_charge": -0.48}, "F": {"neighbours_Å": "2 Ru at 2.09, 1 Ru at 2.17", "off_its_site_Å": 0.84, "Bader_charge": -0.68}}}, {"distance_Å": 2.58, "binding_energy_eV": {"r²SCAN": 1.394, "PBEsol": 1.262, "RPBE": 1.223}, "of_which_the_corrections_eV": {"for_images": -0.004, "to_the_densest_mesh": -0.029}, "r²SCAN": {"their_sites'_distance_Å": 2.71, "shared_neighbours": 0, "change_in_relaxation_volume_Å³": -1.3, "host's_largest_move_Å": 0.11, "Cl": {"neighbours_Å": "1 Ru at 2.38, 1 Ru at 2.39, 1 Ru at 2.41, 1 Ru at 2.51", "off_its_site_Å": 0.86, "Bader_charge": -0.49}, "F": {"neighbours_Å": "1 Ru at 2.12, 1 Ru at 2.21, 1 Ru at 2.40", "off_its_site_Å": 0.78, "Bader_charge": -0.7}}}, {"distance_Å": 2.94, "binding_energy_eV": {"r²SCAN": 0.257, "PBEsol": 0.213, "RPBE": 0.226}, "of_which_the_corrections_eV": {"for_images": 0.002, "to_the_densest_mesh": -0.01}, "r²SCAN": {"their_sites'_distance_Å": 3.79, "shared_neighbours": 0, "change_in_relaxation_volume_Å³": 0.1, "host's_largest_move_Å": 0.14, "Cl": {"neighbours_Å": "2 Ru at 2.28, 1 Ru at 2.36", "off_its_site_Å": 0.61, "Bader_charge": -0.49}, "F": {"neighbours_Å": "2 Ru at 2.14, 1 Ru at 2.23", "off_its_site_Å": 0.74, "Bader_charge": -0.69}}}, {"distance_Å": 4.37, "binding_energy_eV": {"r²SCAN": 0.035, "PBEsol": 0.007, "RPBE": 0.027}, "of_which_the_corrections_eV": {"for_images": 0.003, "to_the_densest_mesh": -0.012}, "r²SCAN": {"their_sites'_distance_Å": 4.27, "shared_neighbours": 0, "change_in_relaxation_volume_Å³": 0.7, "host's_largest_move_Å": 0.1, "Cl": {"neighbours_Å": "3 Ru at 2.26", "off_its_site_Å": 0.64, "Bader_charge": -0.46}, "F": {"neighbours_Å": "3 Ru at 2.15", "off_its_site_Å": 0.74, "Bader_charge": -0.68}}}], "greatest_binding_energy_of_these_eV": {"r²SCAN": 1.488, "PBEsol": 1.389, "RPBE": 1.344}, "the_methods'_agreement": {"r²SCAN's_lowest_form_within_0.15_Å_of_the_closest": "attracts in r²SCAN, PBEsol and RPBE", "each_method's_lowest_form": "attracts in r²SCAN, PBEsol and RPBE", "methods_that_prefer_another_form_than_r²SCAN's_by_over_0.02_eV": ["PBEsol", "RPBE"]}, "pairing_constant": {"about": "The number of pairs over the product of the lone guests' numbers, all three counted per host atom, in a dilute solution at equilibrium. It's summed over the listed forms that bind, each by its number of orientations, and has no vibrational or magnetic entropy, so it's good only to an order of magnitude at best. It's less sure where a lone guest rattles on its site, as F does in Cu, whose 24 orientations could as well count as one. The guests may not move fast enough to reach it.", "log10_at_100_°C": {"r²SCAN": 20.4, "PBEsol": 19.0, "RPBE": 18.4}, "log10_at_400_°C": {"r²SCAN": 11.6, "PBEsol": 10.7, "RPBE": 10.4}}, "atoms_near_r²SCAN's_lowest_pair_Å": "Cl 0.00 0.00 0.00; F 1.01 -0.59 -2.28; Ru 0.95 -2.20 -3.59; Ru 2.39 0.28 -3.59; Ru -0.46 0.27 -3.61; Ru -0.41 1.87 -1.44; Ru -1.82 -0.58 -1.44; Ru 0.95 -2.14 0.70; Ru 2.33 0.25 0.70; Ru 2.33 -2.94 -1.43; Ru 3.71 -0.55 -1.43; Ru 0.98 2.63 0.71; Ru -1.79 -2.16 0.71; Ru 2.34 1.86 -1.43; Ru -0.44 -2.96 -1.43; Ru 0.94 -0.54 2.86; Ru -1.77 2.61 0.71; Ru -3.15 0.23 0.71; Ru 3.66 -2.11 -3.56; Ru -0.42 1.79 2.84; Ru -1.76 -0.53 2.84", "doubts": ["Each guest replaces an atom of its own. The two weren't tried in place of a single atom, which may be lower.", "Some of these results are doubtful; see the notes after them."], "notes_on_the_results": {"doubts": ["Alone, Cl and F are each in effect an interstitial bound to a vacancy, so part of a binding may be to the vacancy."]}, "run_times": ["a reference's energy against its size, by r²SCAN in VASP (2 atoms): 155 s on 32 vCPUs (AMD EPYC).", "a reference's energy against its size, by PBEsol in VASP (2 atoms): 89 s on 32 vCPUs (AMD EPYC).", "a reference's energy against its size, by RPBE in VASP (2 atoms): 108 s on 32 vCPUs (AMD EPYC).", "a relaxation by r²SCAN at the quick settings, in VASP, 18 runs (96 to 97 atoms): 1,445 to 33,849 s each on 32 vCPUs (AMD EPYC, Intel Xeon).", "the strained host, for its stiffness, by r²SCAN in VASP, 6 runs (2 atoms): 556 to 1,048 s each on 32 vCPUs (AMD EPYC).", "tests of the perfect cell for a distortion and a moment, by r²SCAN in VASP (96 atoms): 9,716 s on 32 vCPUs (AMD EPYC).", "a single point by r²SCAN at the final settings, and on a denser mesh with its density held, in VASP, 11 runs (96 to 97 atoms): 3,506 to 16,763 s each on 32 vCPUs (AMD EPYC, Intel Xeon).", "a search with the learned potential PET-MAD, 9 runs: 31 to 154 s each on 8 vCPUs (AMD EPYC, Intel Xeon).", "a single point by PBEsol at the final settings, in VASP, 8 runs (96 atoms): 826 to 2,882 s each on 32 vCPUs (AMD EPYC, Intel Xeon).", "a single point by RPBE at the final settings, in VASP, 8 runs (96 atoms): 623 to 6,079 s each on 32 vCPUs (AMD EPYC, Intel Xeon)."]}